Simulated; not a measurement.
{"formula": "ZrP2O7", "space_group": "Pnnm", "property": "point defect", "of": {"defect": "Sc on Zr's site"}, "method": {"name": "r²SCAN supercell at one k-point, searched from several starting structures in PBEsol, relaxed in VASP, given its energies by single points in our DFT code, corrected for its size, and set against HSE06's band edges", "program": "VASP 6.6.1 for the supercells' structures, with our DFT code for their energies, our DFT code for the band edges and the permittivity, and pydefect 0.10.1 for the correction", "known_error": "Twenty-four acceptors' levels were 0.26 eV from measured ones on average, and mostly too deep, and localised holes were up to 0.8 eV too deep; formation energies were 0.5 eV off for Schottky and Frenkel pairs, nearly all in halides, and a like calculation of neutral oxygen vacancies was 0.8 eV off. All those tests but the oxygen vacancies' had VASP's energies for the supercells, and not our DFT code's. The cells weren't relaxed again in our DFT code, which would usually change the energies only slightly. A capture's relaxation and emission peak are more sensitive to that."}, "notes": ["Charges from +1 to −1 were calculated, in a supercell of 80 atoms whose images lie 10.9 Å apart. There, at one mean-value k-point, away from Γ, VASP relaxed ten defect structures with PBEsol, and then, with r²SCAN, the best at each charge that the defect held. A relaxation stops, often at its first step in the second functional, once it is predicted to gain under 4 meV more in the first or 8 meV in the second, and that gain is counted. One that runs out of steps may have up to 50 meV left. The size correction (after Kumagai and Oba) uses a static permittivity of 7.8 to 8.3 by axis.", "Where Sc has a partly filled d or f shell, its levels are less sure, since r²SCAN misplaces such a shell.", "The remaining notes are on the crystal's structure and ground state.", "A real form can lie above another if it is made at high pressure or temperature. DFT can also misrank two forms, as r²SCAN puts rutile above anatase, and hcp Co above bcc.", "The gap in r²SCAN is typically 20 to 30% too narrow, by our tests."], "caution": "Some of these results are doubtful; see the notes after them.", "values": {"host_band_gap_eV": 6.07, "stable_charges": [0, -1], "further_charges_may_be_stable": true, "transition_levels": [{"charges": "0/-1", "above_valence_band_eV": 1.75, "below_conduction_band_eV": 4.32, "kind": "hole localised at the defect"}], "formation_energy_with_fermi_level_at_valence_band_top_eV": {"0": 1.4, "-1": 3.16}, "formation_energy_with_fermi_level_in_mid_gap_eV": 0.12, "growth_for_these_energies": {"favours_the_defect": "most", "chemical_potentials_from_elements_at_0_K_eV": {"Sc": -9.37, "Zr": -10.26}, "in_equilibrium_with": ["O₂ gas at 1000 K and 1 bar", "solid ScPO₄ from the Materials Project", "solid ScP₃O₉ from the Materials Project"]}, "unpaired_electrons": {"0": 1, "-1": 0}, "capture_of_a_carrier": {"charge_before": 0, "captures": "electron", "zero_phonon_line_eV": 4.32, "relaxation_energy_eV": 1.42, "mean_phonon_energy_meV": 92, "huang_rhys_factor": null, "classical_barrier_to_nonradiative_capture_eV": 1.47, "emission_peak_if_radiative_eV": 2.89, "emission_width_at_300_K_eV": 0.88}}, "structure": {"cell": {"a": 6.797, "b": 8.482, "c": 5.442}, "sites": [["Zr", "2a", 0, 0, 0], ["P", "4g", 0.1889, 0.3932, 0], ["O", "2c", 0, 0.5, 0], ["O", "4g", 0.1189, 0.2242, 0], ["O", "8h", 0.198, 0.933, 0.2691]], "relaxed_in": "r²SCAN", "starting_structure": "a measured one from the Crystallography Open Database"}, "ground_state": {"method": "r²SCAN", "program": "our DFT code", "energy_above_hull_meV_per_atom": 19, "magnetic_order": "none"}, "notes_on_the_results": {"notes": ["The perfect crystal gains by a distortion that a defect or a carrier set off in another calculation, so it is probably unstable at 0 K, and these numbers are for the undistorted form.", "Aligned by the mean electrostatic potential, HSE06's valence-band top lies 0.82 eV below r²SCAN's, and its conduction-band bottom 0.35 eV above r²SCAN's, whose gap is 4.90 eV with the supercell's settings. Unless it is said below, a deep level stays put while those edges move, so its depth changes by that edge's shift.", "The formation energies and levels are from single points in our DFT code with r²SCAN, at the same k-point, on the structures that VASP relaxed: the perfect cell's and the defect's at charges of +1, 0 and −1, and also as the trapped hole distorts it. The elements' energies are our DFT code's too, as the chemical potentials are. The structures, the spins, the orbitals that decide which states count and the relaxation that follows a capture are VASP's. So are r²SCAN's own gap and band edges above, and the energy by which the perfect crystal traps a carrier, which therefore compares only roughly with the energies here.", "At the level (0/−1) the hole is localised on a single O (one with 1 P and 1 Sc neighbours). Its energy is taken from the orbital that it empties, in the distorted cell with that orbital filled, since r²SCAN would spread it out, and moves with the valence-band top from r²SCAN to HSE06. It isn't known whether the defect can turn positive, since no starting structure put a second hole into the first one's distortion.", "At a charge of −1, it has 6 O at 2.09 Å, where Zr had 6 O at 2.07 Å. At a charge of 0 the defect has the localised hole. 74% of its orbital is on one O, with 19% in all on two more O nearby. The first O's bond to P, of 1.48 Å, lengthens by 0.08 Å, and its bond to Sc, of 2.09 Å, lengthens by 0.27 Å. The angle between those two bonds closes from 174° to 156°.", "At a charge of 0 the defect can capture an electron from the conduction-band bottom, which frees 4.32 eV. The atoms then move, by 6.5 amu^½ Å in mass-weighted distance, and give 1.42 eV to phonons, so the emission peaks at 2.89 eV. Of that relaxation, 0.42 eV is the correction for the cell's size, mostly for the ions' polarisation beyond it. The motion and its forces are only those within the cell. By the forces that set off that motion, the phonons' mean energy is 92 meV, and so the Huang–Rhys factor is 15. That makes the band 0.85 eV wide at half its height in the cold, and 0.88 eV at 300 K. The two states' parabolas cross 1.5 eV up, which is the classical barrier to capture without light. Any error in HSE06's gap passes into these energies. Stiff modes rule the phonons' mean energy, and far softer ones the atoms' motion, so that Huang–Rhys factor can't be trusted. The electron is taken from its band's edge, though by this method it first traps itself in this crystal, by 0.84 eV, which would lower the zero-phonon line by as much. In our tests in GaN, this method's emission peaks were 0.15 to 0.9 eV too low.", "By this method a hole also traps itself in the perfect crystal, by 0.89 eV, so no more than the rest of its depth binds it to the defect.", "O₂ is taken as no richer than at 1000 K and 1 bar, and all else is at 0 K. With the Fermi level less than 2.91 eV below the conduction-band bottom its energy is below zero, so it would form until it had pushed the Fermi level back.", "Only the nearest neighbours are listed, so longer bonds may be left out. HSE06 often makes so wide a gap too narrow, by a few tenths of an eV or, in the widest, by over 2 eV, so levels may lie further from one edge or both than is given, and one just inside the true gap may be missed. The edges' error also passes into the formation energies of charged states, and of those with a shallow or localised carrier.", "The remaining notes are on the crystal's structure and ground state.", "Its volume ends 6% larger than in the measured structure from which it began, which is beyond the usual error.", "The crystal lies 19 meV per atom above another structure of this formula, one built by analogy with a form of HfP₂O₇, in space group P2_1/c."]}, "run_times": {"this_property": ["Our DFT code, r²SCAN single point (20 atoms, 36 k-points): 9 s on 4 vCPUs (Intel Xeon).", "Our DFT code, HSE06 single point with band energies (20 atoms, 24 k-points, bands at 3 k-points): 65 s on 16 vCPUs (Intel Xeon).", "Our DFT code, r²SCAN single point with band energies (20 atoms, 90 k-points, bands at 4 k-points): 20 s on 4 vCPUs (Intel Xeon).", "Our DFT code, r²SCAN DFPT Γ-point phonons, permittivity and Born charges with their ground state (20 atoms, 36 k-points, further k-points of its own for the field's response): 35 s on 16 vCPUs (AMD EPYC).", "pydefect, finite-size charge corrections, 17 runs: 2 to 4 s each on 4 vCPUs (AMD EPYC), summing to 45 s.", "Our DFT code, r²SCAN single point, 5 runs (80 atoms, 1 k-point): from 38 s to 93 s (both of those: charged cell) on 4 vCPUs (Intel Xeon), summing to 5.2 min.", "Our DFT code, r²SCAN single point with band energies (20 atoms, 90 k-points, bands at 14 k-points): 39 s on 4 vCPUs (Intel Xeon).", "Its runs, timed or not, include those on the perfect crystal, and any on an element, but not those behind its hull of competing phases."]}}